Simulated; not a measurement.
{"formula": "KNiFe(PO4)2", "space_group": "P2_1/c", "property": "band gap", "method": {"name": "HSE06, without phonons or spin–orbit coupling", "program": "dft", "known_error": "In our tests on 44 magnetic insulators of 3d metals, HSE06 missed the measured gap, mostly an edge of absorption, by 0.7 eV on average, and was usually too wide."}, "notes": ["The least direct gap is taken within one spin.", "HSE06's band edges were sought on its k-mesh, at points where the ground state's bands lie at or near their edges, and where its own levels pointed to a narrower gap. So a place that symmetry doesn't fix is usually taken from those bands, and is only rough.", "Excitations within a partly filled d shell can absorb light far below this gap.", "Coordinates of k are in the reciprocal axes of the conventional cell.", "The remaining notes are on the crystal's structure and ground state.", "r²SCAN+U can choose the wrong magnetic order, or give one to a crystal that really has none."], "caution": "The crystal's structure or ground state is in some doubt; see the notes after the results.", "values": {"band_gap_eV": 3.65, "gap_type": "indirect, but nearly direct", "valence_top_at": "zone-boundary point k = (0.5, 0, 0)", "conduction_bottom_at": "near k = (0.25, 0, 0.17)", "least_direct_gap_eV": 3.67, "least_direct_gap_at": "zone-boundary point k = (0.5, 0, 0)", "sizes_of_the_largest_moments_within_atomic_spheres_μB": {"Fe": 3.97, "Ni": 1.73, "O": 0.1}}, "structure": {"cell": {"a": 5.106, "b": 14.507, "c": 9.24, "beta": 104.75}, "sites": [["K", "4e", 0.1816, 0.1772, 0.3151], ["Ni", "4e", 0.2429, 0.0446, 0.9605], ["Fe", "4e", 0.2279, 0.6289, 0.8829], ["P", "4e", 0.2562, 0.6716, 0.5365], ["P", "4e", 0.3077, 0.0062, 0.6789], ["O", "4e", 0.056, 0.0476, 0.7248], ["O", "4e", 0.0829, 0.5862, 0.4681], ["O", "4e", 0.1162, 0.7447, 0.9447], ["O", "4e", 0.2249, 0.5817, 0.0886], ["O", "4e", 0.2365, 0.6887, 0.6972], ["O", "4e", 0.4121, 0.0785, 0.5855], ["O", "4e", 0.4497, 0.1644, 0.9707], ["O", "4e", 0.4931, 0.0124, 0.1699]], "relaxed_in": "r²SCAN+U (U = 2.4 eV on Ni and 2.5 eV on Fe)", "starting_structure": "a calculated one from the Materials Project"}, "ground_state": {"method": "r²SCAN+U", "program": "dft", "energy_above_hull_meV_per_atom": 0, "band_gap_eV": 2.59, "magnetic_order": "ferrimagnetic", "kind_of_order_is_decided_in_this_method": false}, "notes_on_the_results": {"notes": ["Both edges belong to the minority spin.", "The remaining notes are on the crystal's structure and ground state.", "The magnetic order is undecided, since the lowest states are too close to rank with confidence.", "The gap depends on the order: in r²SCAN+U and on the same k-points, another state, with opposed spins and no net moment, has a gap that is 0.20 eV wider."]}, "run_times": {"this_property": ["HSE06 single point with band energies (52 atoms, 12 k-points, bands at 7 k-points, spin-polarised): 83 s on 32 vCPUs (AMD EPYC)."]}}